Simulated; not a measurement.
{"formula": "Cs4PaO4", "space_group": "C2/m", "property": "one free layer's structure and bands, and the energy to peel it off the crystal", "method": {"name": "r²SCAN+rVV10", "program": "dft", "known_error": "Layers with moments or a Hubbard U are all but untested against measurement, and in our tests of r²SCAN+rVV10 on others its exfoliation energies lay within the wide scatter of measurements for three crystals and 35% under the one measurement for a fourth, and of gapless layers only graphene has been compared, whose work function it put 0.3 eV too low."}, "notes": ["The layer's values leave out spin–orbit coupling.", "Without a Hubbard U, r²SCAN can turn an insulating oxide or halide with moments into a metal, so the real layer may have a gap.", "The layer was relaxed with about 14 Å of vacuum between its images, keeping its symmetry, and wasn't tested for distortions or unstable vibrations. Its cell is converged to about 0.3% by its stress, with any steps made between relaxations in fixed cells.", "The space group and the ground state are the bulk crystal's, as are the sizes of the errors in the later notes, though their warnings about the method hold for the layer too.", "The remaining notes are on the crystal's structure and ground state.", "Few compounds of Pa have been made, so a missing competing phase is likelier than usual."], "caution": "Some of these results are doubtful; see the notes after them.", "structure": {"free_layer": {"layer_group_in_its_standard_setting": "c2/m11", "cell": {"a": 3.702, "b": 7.068, "gamma": 105.18}, "columns": ["element", "x", "y", "height_Å"], "atoms": [["Cs", 0.9847, 0.9694, -3.621], ["Cs", 0.2347, 0.4694, -1.746], ["Cs", 0.7653, 0.5306, 1.746], ["Cs", 0.0153, 0.0306, 3.621], ["Pa", 0.5, 0.0, 0.0], ["O", 0.569, 0.1381, -1.82], ["O", 0.9096, 0.8193, -0.656], ["O", 0.0904, 0.1807, 0.656], ["O", 0.431, 0.8619, 1.82]], "relaxed_in": "r²SCAN+rVV10"}, "bulk_crystal": {"cell": {"a": 13.621, "b": 3.704, "c": 12.296, "beta": 109.71}, "sites": [["Cs", "4i", 0.2201, 0, 0.8465], ["Cs", "4i", 0.4264, 0, 0.6888], ["Pa", "2a", 0, 0, 0], ["O", "4i", 0.1167, 0, 0.1571], ["O", "4i", 0.4255, 0, 0.0555]], "relaxed_in": "r²SCAN+rVV10", "starting_structure": "a guess, made by putting other elements into another crystal's structure, and relaxing or resizing it with learned potentials"}}, "values": {"exfoliation_energy_meV_per_Å2": 17.4, "exfoliation_energy_meV_per_atom": 49, "layer_band_gap_eV": 0.0, "layer_states_at_fermi_level_per_eV_per_atom": 0.18, "layer_work_function_eV": 2.3, "layer_magnetic_order": "ferromagnetic", "layer_net_moment_μB_per_formula_unit": 0.9, "layer_thickness_between_outermost_nuclei_Å": 7.24, "layer_strain_when_freed_percent": {"least": -0.1, "greatest": 0.2}, "layer_spacing_in_the_crystal_Å": 11.58, "shortest_contact_between_layers_Å": 5.64}, "ground_state": {"method": "r²SCAN+rVV10", "program": "dft", "energy_above_hull_meV_per_atom": 0, "magnetic_order": "none"}, "notes_on_the_results": {"notes": ["Those differ slightly, which adds to the error of any difference between the runs, and can by itself fail a check.", "Unlike the crystal, the free layer has moments, from a start with parallel spins, which alone was tried.", "The shortest contact between the crystal's layers is Cs–Cs, which may be partly a chemical bond, unlike those in the van der Waals crystals of our tests.", "The remaining notes are on the crystal's structure and ground state.", "r²SCAN puts the filled 5f levels of protactinium too high and the empty ones too low, which can close a gap. Such salts are usually insulators, so the real crystal may well have a gap."]}, "run_times": {"this_property": ["r²SCAN+rVV10 single point, 5 runs (9 atoms, 720 k-points): 19 to 29 s each on 16 vCPUs (AMD EPYC), summing to 2.0 min.", "r²SCAN+rVV10 single point, 4 runs (9 atoms, 120 k-points, cell with vacuum): from 67 s to 2.1 min (both of those: spin-polarised) on 16 vCPUs, summing to 5.8 min.", "r²SCAN+rVV10 relaxation in a fixed cell, 5 runs (9 atoms, 120 k-points, spin-polarised, cell with vacuum): from 4.0 min (4 steps) to 9.2 min (7 steps) on 16 vCPUs, summing to 30 min.", "r²SCAN+rVV10 single point with band energies, 2 runs (9 atoms, 120 k-points, spin-polarised, cell with vacuum): 72 s (bands at 10 k-points) and 74 s (bands at 125 k-points) on 16 vCPUs (AMD EPYC).", "Together these used 11 vCPU-hours."]}}